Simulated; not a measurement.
{"formula": "Ba8SrSb6", "space_group": "R-3", "property": "large polarons", "method": {"name": "r²SCAN+rVV10, by Fröhlich's model and Feynman's solution of it, from the band masses, the Born charges and the vibrations at Γ, with the response to a field in r²SCAN", "program": "dft", "known_error": "In our tests on six simple semiconductors and halides, the electrons' coupling lay within 20% of the value that follows from measurements in five (listed by Devreese, arXiv:cond-mat/0004497) and was half of it in CuCl (whose measured phonon we took from memory), and holes, edges of d or f bands and compounds of Pb, Bi or Po weren't tested."}, "notes": ["Spin–orbit coupling is left out. Where an edge is made of the levels of Sb, other than s levels, it can change that carrier's mass severalfold, and the other values change with the mass.", "Masses are in electron masses, at the polar phonons' energy from each band edge, and α is the Fröhlich coupling. The model leaves out short-range forces, which can trap a carrier whatever its α.", "Here k is in the reciprocal vectors of the cell that is given."], "caution": "Some of these results are doubtful; see the notes after them.", "structure": {"cell": {"a": 10.132, "c": 21.972}, "sites": [["Ba", "6c", 0, 0, 0.3337], ["Ba", "18f", 0.0012, 0.3323, 0.2324], ["Sr", "3a", 0, 0, 0], ["Sb", "18f", 0.0009, 0.3292, 0.0699]], "relaxed_in": "r²SCAN+rVV10", "starting_structure": "a calculated one from the Alexandria database"}, "values": {"electron_frohlich_coupling": 1.06, "electron_polaron_binding_meV": 17, "electron_polaron_mass_m_e": 0.46, "hole_frohlich_coupling": 1.05, "hole_polaron_binding_meV": 17, "hole_polaron_mass_m_e": 0.39, "mean_longitudinal_polar_phonon_meV": 16}, "ground_state": {"method": "r²SCAN+rVV10", "program": "dft", "energy_above_hull_meV_per_atom": 35, "magnetic_order": "none"}, "notes_on_the_results": {"notes": ["ε∞ is 8.62 and ε₀ is 17.3, and 1/ε∞ − 1/ε₀, as a mean over directions, is 0.0583. The longitudinal polar modes that screen most lie between 11 and 17 meV.", "Electrons, at a point near k = (0, 0, 1): the conductivity mass is 0.38, and α uses ⟨√m⟩² = 0.38. Summed over the polar modes, α is 1.06, and with a mean phonon of 16 meV the length √(ħ/2mω) is 25.3 Å. The polaron is bound by 16.9 meV, and its mass is 0.46.", "Holes, at Γ: the conductivity mass is 0.31, and α uses ⟨√m⟩² = 0.37. Summed over the polar modes, α is 1.05, and with a mean phonon of 16 meV the length √(ħ/2mω) is 25.6 Å. The polaron is bound by 16.6 meV, and its mass is 0.39. With the band's anisotropy, the coupling is taken to add to the polaron's mass as α = 1.31 would in a round band. By direction and band, the masses run from about 0.14 to 0.71 or more, so one mass stands for them only roughly.", "With so narrow a calculated gap, ε∞ and a light band's mass can be far off, and the polarons' values with them.", "The remaining notes are on the crystal's structure and ground state.", "In r²SCAN+rVV10, a gap as narrow as this crystal's is often half the real one, or less."]}, "run_times": {"this_property": ["r²SCAN+rVV10 finite-difference Γ-point phonons with their ground state (15 atoms, 4×4×4 k-mesh): 6.2 min on 16 vCPUs (Intel Xeon).", "r²SCAN DFPT permittivity and Born charges with their ground state (15 atoms, 4×4×4 k-mesh, further k-points of its own for the field's response): 93 s on 16 vCPUs (AMD EPYC).", "r²SCAN+rVV10 single point with band energies, 3 runs (15 atoms, 50 k-points): from 12 s (bands at 1 k-point) to 71 s (bands at 134 k-points) on 16 vCPUs (Intel Xeon), summing to 2.5 min.", "Together these used 2.7 vCPU-hours."]}}